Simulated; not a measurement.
{"formula": "CaLa2ScTe4", "space_group": "P2/m", "property": "optical response and colour of a metal", "method": {"name": "r²SCAN+rVV10", "program": "dft", "known_error": "In our tests on 21 metals, its reflectance near 633 nm missed the measured one by 4 percentage points in the median, but by 19 to 28 in copper, TiN and AuAl₂, and in an earlier test by 38 in VN."}, "notes": ["The spectrum is that of independent particles, without local fields or spin–orbit coupling. The free electrons' damping isn't calculated, but taken as 0.1 eV. The transitions between bands are smeared by 0.1 eV, and their lifetimes, which would smooth peaks and dips, are left out.", "A reflectance is a flat surface's at normal incidence, and the colour is that of its mirror reflection in daylight. They and ε are means over polarisations. The film is free-standing and has that mean ε, and the sunlight is AM1.5G. The sphere is far smaller than the wavelength, and a value for a range is a mean over photon energy. The dip is the lowest clear local minimum from 390 to 750 nm, and its place is only rough.", "r²SCAN+rVV10 misplaces the f levels of La, so the transitions from or to them are unreliable.", "The lowest plasmon is taken as the first energy at which ε₁ rises through zero with an ε₂ under 2, or under 5 if that zero is sharp. The strongest peak of energy loss can lie far higher. Over 8 eV ε₁ often grazes zero, so the plasmon can be many eV wide, and another zero could have counted. Its energy hasn't been tested against measurement."], "structure": {"cell": {"a": 7.646, "b": 4.403, "c": 7.758, "beta": 109.15}, "sites": [["Ca", "1a", 0, 0, 0], ["La", "1f", 0, 0.5, 0.5], ["La", "1g", 0.5, 0, 0.5], ["Sc", "1e", 0.5, 0.5, 0], ["Te", "2m", 0.2659, 0, 0.7749], ["Te", "2n", 0.2515, 0.5, 0.2304]], "relaxed_in": "r²SCAN+rVV10", "starting_structure": "a calculated one from the Alexandria database"}, "values": {"unscreened_plasma_energy_of_free_electrons_eV": 3.73, "least_unscreened_plasma_energy_over_polarisations_eV": 3.48, "polarisation_of_plasmon_and_onset": "none, as they are those of the mean ε", "lowest_plasmon_eV": 14.52, "interband_onset_eV": null, "reflectance_percent": {"450 nm": 21, "550 nm": 12, "633 nm": 14, "650 nm": 15}, "permittivity_at_633_nm": {"ε1": 1.6, "ε2": 2.6}, "dip_in_reflectance": {"wavelength_nm": 560, "reflectance_percent": 12}, "interband_ε2": {"0.5 eV": 20, "0.75 eV": 5.1, "1 eV": 3.1, "1.25 eV": 2.7, "1.5 eV": 2.4, "2 eV": 2.3, "3 eV": 3.5, "5 eV": 8.2}, "colour_CIELAB": {"L*": 43, "a*": 7, "b*": -16, "C*": 17}, "sunlight_absorbed_by_an_opaque_piece_percent": 59, "daylight_through_a_10_nm_film_percent": 80, "width_of_hyperbolic_range_eV": 0.0, "absorption_of_a_small_sphere_in_water_um2_per_um3": {"400 to 700 nm": 10, "700 to 1350 nm": 25}, "mean_interband_ε2_from_800_to_2500_nm": 4.9}, "ground_state": {"method": "r²SCAN+rVV10", "program": "dft", "energy_above_hull_meV_per_atom": 63, "magnetic_order": "none"}, "notes_on_the_results": {"notes": ["The free electrons' plasma energy is 3.73 eV (3.8 along b, 3.8 along c and 3.5 perpendicular to the bc plane). The mean ε₁ first rises through zero at 1.66 eV, but with an ε₂ of 2.8 that is too damped to count as a plasmon. With such a loss a zero counts only if its width is under a fifth of its energy, and this one's width is 0.60 eV. The lowest zero that is sharp, or has little loss, is the plasmon at 14.52 eV.", "Up to 8 eV, the mean ε₂ of the transitions between bands has a local peak of 9.0 at 4.5 eV. It is already over 1 at 0.3 eV, the lowest energy that is looked at, so no onset is given. A clear window, in which it stays under 1 just above the plasmon, is looked for only where the plasmon lies under 5 eV.", "At 633 nm, by axis, ε is 1.2 + 3.1i at 3° from a, 1.5 + 3.0i along b and 2.1 + 1.6i nearly perpendicular to the ab plane. Depending on the polarisation, the reflectance runs from 8 to 18%, a contrast of 10 points.", "Between 0.5 and 5 eV, a small sphere of it in water absorbs with its most prominent peak at 1.41 eV, where its cross-section for each volume is 53 μm² per μm³ and ε is −3.3 + 2.0i for the polarisation that absorbs most. The sphere's plasmon needs ε₁ near −3.5 and a small ε₂.", "From 6.36 eV to 6.55 eV, ε₁ is negative for one polarisation and positive for another. But to count as hyperbolic it has to be larger in size than ε₂ in both, and no such range is 0.05 eV wide. Within that stretch it comes nearest at 6.42 eV, where ε is −0.50 + 8.9i along c and 0.46 + 7.8i along b."]}, "run_times": {"this_property": ["r²SCAN+rVV10 single point with independent-particle optics (8 atoms, 250 k-points, 156 bands, k·p interpolation between the k-points): 48 s on 16 vCPUs (AMD EPYC)."]}}